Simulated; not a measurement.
{"formula": "YAuTe2", "space_group": "Cm", "property": "large polarons", "method": {"name": "r²SCAN+rVV10, by Fröhlich's model and Feynman's solution of it, from the band masses, the Born charges and the vibrations at Γ, with the response to a field in r²SCAN", "program": "dft", "known_error": "In our tests on six simple semiconductors and halides, the electrons' coupling lay within 20% of the value that follows from measurements in five (listed by Devreese, arXiv:cond-mat/0004497) and was half of it in CuCl (whose measured phonon we took from memory), and holes, edges of d or f bands and compounds of Pb, Bi or Po weren't tested."}, "notes": ["Spin–orbit coupling is left out. Where an edge is made of the levels of Au or Te, other than s levels, it can change that carrier's mass severalfold, and the other values change with the mass.", "Masses are in electron masses, at the polar phonons' energy from each band edge, and α is the Fröhlich coupling. The model leaves out short-range forces, which can trap a carrier whatever its α.", "Here k is in the reciprocal vectors of the cell that is given.", "The remaining notes are on the crystal's structure and ground state.", "Without spin–orbit coupling, a narrow gap in r²SCAN+rVV10 of a compound of Sb, Te, Hg or Tl can be too wide as well as too narrow.", "With spin–orbit coupling a gap in r²SCAN+rVV10 is usually too narrow, so it needn't be nearer the real one than the gap without."], "caution": "Some of these results are doubtful; see the notes after them.", "structure": {"cell": {"a": 14.331, "b": 8.097, "c": 4.15, "beta": 105.75}, "sites": [["Y", "2a", 0, 0, 0], ["Y", "2a", 0.4165, 0, 0.9648], ["Au", "4b", 0.0662, 0.2734, 0.4915], ["Te", "2a", 0.1758, 0, 0.7424], ["Te", "2a", 0.6353, 0, 0.1261], ["Te", "4b", 0.3732, 0.2702, 0.4264]], "relaxed_in": "r²SCAN+rVV10", "starting_structure": "a calculated one from the Alexandria database"}, "values": {"electron_frohlich_coupling": 0.729, "electron_polaron_binding_meV": 13, "electron_polaron_mass_m_e": 0.78, "hole_frohlich_coupling": 0.742, "hole_polaron_binding_meV": 13, "hole_polaron_mass_m_e": 0.51, "mean_longitudinal_polar_phonon_meV": 17}, "ground_state": {"method": "r²SCAN+rVV10", "program": "dft", "energy_above_hull_meV_per_atom": 58, "magnetic_order": "none"}, "notes_on_the_results": {"notes": ["ε∞ is 11.67 and ε₀ is 18.1, and 1/ε∞ − 1/ε₀, as a mean over directions, is 0.0296. The longitudinal polar modes that screen most lie between 7 and 23 meV. One mean stands for them only roughly.", "Electrons, at a point near k = (0.1, 0, 0.02): the conductivity mass is 0.65, and α uses ⟨√m⟩² = 0.82. Summed over the polar modes, α is 0.73, and with a mean phonon of 17 meV the length √(ħ/2mω) is 16.5 Å. The polaron is bound by 12.7 meV, and its mass is 0.78. With the band's anisotropy, the coupling adds to the polaron's mass, to first order, as α = 1.01 would in a round band. By direction and band, the masses run from about 0.30 to 15 or more, so one mass stands for them only roughly. The band is no ellipsoid, and by a rough estimate its warping could change the polaron's mass by a tenth to a fifth. At 0.40 Å⁻¹ from this edge the band is still within 0.02 eV of it, so these carriers' values are rough.", "Holes, at Γ: the conductivity mass is 0.42, and α uses ⟨√m⟩² = 0.68. Summed over the polar modes, α is 0.74, and with a mean phonon of 17 meV the length √(ħ/2mω) is 18.1 Å. The polaron is bound by 12.9 meV, and its mass is 0.51. With the band's anisotropy, the coupling adds to the polaron's mass, to first order, as α = 1.12 would in a round band. By direction and band, the masses run from about 0.14 to 2.9 or more, so one mass stands for them only roughly.", "Each band within 0.12 eV of an edge is calculated out to 0.4 Å⁻¹ from it, and interpolated smoothly between the calculated directions. The conductivity mass is from the carriers' mean squared speed in those bands, by Boltzmann's weights. Their kT is set to two fifths of the phonons' energy, so that a parabolic band's current would be carried at that energy.", "For the coupling and the range of masses, a band is taken as a parabola in each direction, which understates α and the polaron's mass where it flattens further out. Where it doesn't reach the phonons' energy, the parabola is fitted where it comes nearest to that, and is rough. In the coupling, a split-off band counts by its Boltzmann factor at 300 K, or is left out if it's over 0.04 eV away and flat in some direction. A polaron's mass is the conductivity mass times the factor that Feynman's whole solution gives for the ellipsoid that best fits its band.", "With so narrow a calculated gap, ε∞ and a light band's mass can be far off, and the polarons' values with them.", "The remaining notes are on the crystal's structure and ground state.", "Another structure of this formula, one from Alexandria in space group Cm too but with its atoms arranged differently, lies 15 meV per atom below the crystal."]}, "run_times": {"this_property": ["r²SCAN+rVV10 finite-difference Γ-point phonons with their ground state (8 atoms, 192 k-points): 3.5 min on 16 vCPUs (Intel Xeon).", "r²SCAN DFPT permittivity and Born charges with their ground state (8 atoms, 192 k-points, 686-point k-mesh for the density and further k-points of its own for the field's response): 4.0 min on 16 vCPUs (Intel Xeon).", "r²SCAN+rVV10 single point with band energies, 2 runs (8 atoms, 112 k-points): 22 s (bands at 196 k-points) and 27 s (bands at 105 k-points) on 16 vCPUs (Intel Xeon).", "r²SCAN+rVV10 single point with band energies (8 atoms, 112 k-points, bands at 11 k-points): 26 s on 4 vCPUs (Intel Xeon).", "r²SCAN+rVV10 single point with band energies (8 atoms, 112 k-points, bands at 197 k-points): 1.9 min on 4 vCPUs (Intel Xeon).", "Together these used 2.4 vCPU-hours."]}}